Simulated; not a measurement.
{"formula": "TiVAl2", "space_group": "I4/mmm", "property": "plasma frequency and Fermi velocity", "method": {"name": "r²SCAN", "program": "The DFT code and BoltzTraP2 26.3.1", "known_error": "In our tests on 28 metals, its plasma frequencies missed the measured ones by 13% in the median and were mostly too high, most of all in the magnets Fe and FeSn, at 1.7 and 2.6 times the measured."}, "notes": ["BoltzTraP2 interpolated the bands from 725 irreducible k-points. The sums over the Fermi surface are at 300 K, without spin–orbit coupling. The plasma frequency is Drude's, unscreened. All electrons are taken to have one mean free path λ, which isn't calculated. Correlations that make electrons heavier are left out.", "These are the figures of the magnetic order that is given, and can change much with that order.", "The remaining notes are on the crystal's structure and ground state.", "r²SCAN can give a metal moments that are too large, or that the real one lacks, and can choose the wrong order."], "structure": {"cell": {"a": 3.912, "c": 7.998}, "sites": [["Ti", "2a", 0, 0, 0], ["V", "2b", 0, 0, 0.5], ["Al", "4d", 0, 0.5, 0.25]], "relaxed_in": "r²SCAN", "starting_structure": "a calculated one from the Alexandria database"}, "values": {"plasma_frequency_eV": 3.75, "rms_fermi_velocity_1e5_m_per_s": 4.27, "resistivity_times_mean_free_path_1e-16_ohm_m2": 16.0, "lowest_plasma_frequency_eV": 3.71, "highest_plasma_frequency_eV": 3.84, "resistivity_times_mean_free_path_along_best_axis_1e-16_ohm_m2": 15.5, "resistivity_times_mean_free_path_along_worst_axis_1e-16_ohm_m2": 16.3, "spin_polarisation_of_current_percent": 6}, "ground_state": {"method": "r²SCAN", "program": "dft", "energy_above_hull_meV_per_atom": 23, "magnetic_order": "ferrimagnetic"}, "notes_on_the_results": {"notes": ["The plasma frequency is 3.71 eV in the ab plane and 3.84 along c, with a root mean square of 3.75.", "The resistivity times λ is 16.3 × 10⁻¹⁶ Ω m² in the ab plane and 15.5 along c, with a harmonic mean of 16.0.", "The mean plasma frequency is 2.73 eV for the majority spin and 2.57 eV for the minority spin, which add in squares. In these sums the two spins have 0.21 and 0.24 states per eV and atom, with root-mean-square velocities of 4.54 and 4.01 × 10⁵ m/s. With one relaxation time, the current's spin polarisation is 6%, in favour of the majority spin."]}, "run_times": {"this_property": ["r²SCAN single point with band energies, 5 runs (4 atoms, 3,456 k-points, spin-polarised): from 11 s (bands at 114 k-points) to 15 s (bands at 320 k-points) on 16 vCPUs (AMD EPYC), summing to 64 s.", "BoltzTraP2, band interpolation and Boltzmann transport, 3 runs (4 atoms, 5 bands): from 7 s (114 irreducible k-points) to 9 s (725 irreducible k-points) on 4 vCPUs (Intel Xeon), summing to 23 s.", "Together these used 19 vCPU-minutes."]}}